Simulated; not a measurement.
{"formula": "Yb2AlSi2", "space_group": "P4/mbm", "property": "relaxed structure and formation energy", "method": {"name": "r²SCAN", "program": "our DFT code", "known_error": "On alloys and other crystals with few anions or none in our tests, it missed measured formation enthalpies by 0.05 eV per atom and volumes by 1.5% on average."}, "notes": ["A learned potential took the relaxation's first steps, and DFT finished it. No distortion of lower symmetry was looked for, except any that an order of spins or orbitals brings, so the crystal may be unstable against one.", "The hull is built from a list of measured and predicted phases of these elements, in the same method. Most of those were relaxed by a learned potential and then loosely by DFT, which in a few left the potential's cell as it was.", "The states at the Fermi level are averaged over about 0.1 eV.", "The formation energy is relative to fcc Yb, fcc Al and diamond Si.", "r²SCAN binds trivalent Yb too weakly, by about 0.6 eV for each Yb atom beyond its usual error, and divalent YbCl₂ by 0.4, in our tests against measurement. It also puts Yb's filled 4f levels too high, which narrows the gap of a compound of divalent Yb or closes it."], "caution": "Some of these results are doubtful; see the notes after them.", "structure": {"cell": {"a": 6.786, "c": 4.332}, "sites": [["Yb", "4g", 0.1756, 0.6756, 0], ["Al", "2b", 0, 0, 0.5], ["Si", "4h", 0.3766, 0.8766, 0.5]], "relaxed_in": "r²SCAN", "before_relaxation": {"source": "a measured one from the Crystallography Open Database", "space_group": "P4/mbm", "cell": {"a": 6.765, "c": 4.226}, "sites": [["Yb", "4g", 0.1769, 0.6769, 0], ["Al", "2b", 0, 0, 0.5], ["Si", "4h", 0.376, 0.876, 0.5]]}}, "values": {"formation_energy_eV_per_atom": -0.65, "energy_above_hull_meV_per_atom": 0, "cohesive_energy_eV_per_atom": 4.05, "band_gap_eV": 0.0, "states_at_fermi_level_per_eV_per_atom": 0.92, "unenhanced_sommerfeld_coefficient_mJ_per_K2_per_mol_of_atoms": 2.18, "density_g_per_cm3": 7.15, "volume_Å3_per_atom": 19.95, "magnetic_order": "none", "formation_energy_with_spin_orbit_eV_per_atom": -0.677, "band_gap_with_spin_orbit_eV": 0.0, "states_at_fermi_level_with_spin_orbit_per_eV_per_atom": null, "dimensions_of_bonding": 3, "is_polar": false, "nearest_neighbours_Å": {"Si–Si": 2.37, "Al–Si": 2.69, "Yb–Si": 2.9}, "neighbours": {"Yb": "6 Si (2 at 2.90 and 4 at 2.99 Å), 4 Al at 3.31 Å and 5 Yb (1 at 3.37 and 4 at 3.54 Å)", "Al": "4 Si at 2.69 Å and 8 Yb at 3.31 Å", "Si": "1 Si at 2.37 Å, 2 Al at 2.69 Å and 6 Yb (2 at 2.90 and 4 at 2.99 Å)"}, "lowest_mixture_of_other_formulas": [{"formula": "YbAlSi", "space_group": "P6_3/mmc", "share_of_atoms": 0.6, "formation_energy_eV_per_atom": -0.555, "structure_is_by_analogy": true}, {"formula": "YbSi", "space_group": "Cmcm", "share_of_atoms": 0.4, "formation_energy_eV_per_atom": -0.732, "structure_is_from": "the Materials Project"}], "energy_above_that_mixture_meV_per_atom": -24}, "measured": ["Measured at an unlisted temperature: a = 6.765 Å and c = 4.226 Å (Kranenberg and Mewis, Zeitschrift für anorganische und allgemeine Chemie 626, 1448, 2000; COD 1526756). The relaxed volume is 3.1% larger. In the measured cell, the relaxed fractional coordinates put every atom within 0.02 Å of its measured place.", "The measured valence of the f ion is 2.68, at 80 K, by hard x-ray photoemission, on a single crystal (Gannon et al., arXiv:1802.07907, 2018).", "The measured Sommerfeld coefficient is 220 mJ/K² per mole of formula units, below 8 K, from the heat capacity, on a single crystal, or 182 by another analysis of the same data (Gannon et al., arXiv:1802.07907, 2018).", "Measured: volume 19.34 Å³/atom (diffraction)."], "notes_on_the_results": {"notes": ["The values with spin–orbit coupling rest on a further run, with no atom moved. All the others leave it out. In our tests on six compounds, our DFT code and VASP differed by 0.01 eV per atom on average in the coupling's effect on the formation energy. The states vary steeply with energy near the Fermi level, so their average can be far from the density at that level itself.", "Learned potentials relaxed some other structures of this formula and put them higher, and DFT didn't calculate them, so one may still be lower. The nearest is in space group Immm, and is estimated to lie about 45 meV per atom higher.", "The relaxed crystal is itself among the listed phases, one from the Materials Project, and the Materials Project or the COD lists a sample in its space group.", "This is the lowest state found from eight collinear starts. With the full k-points, and relaxed only where that promised a gain, this state lies 0.3 meV per Yb below parallel spins."]}, "run_times": {"relaxation_and_ground_state": ["Our DFT code, r²SCAN single point, 10 runs (10 atoms): from 12 s (160 k-points, light settings) to 2.2 min (160 k-points, spin-polarised, light settings) on 4 vCPUs (AMD EPYC), summing to 11 min.", "Our DFT code, r²SCAN single point, 3 runs (20 atoms, 100 k-points, spin-polarised, light settings): 25 s to 2.7 min each on 16 vCPUs (AMD EPYC), summing to 3.6 min.", "Our DFT code, r²SCAN relaxation (10 atoms, 160 k-points, 5 steps): 64 s on 4 vCPUs (AMD EPYC).", "Our DFT code, r²SCAN single point with band energies (10 atoms, 216 k-points, bands at 128 k-points): 12 s on 16 vCPUs (AMD EPYC).", "Our DFT code, r²SCAN single point with density of states (10 atoms, 108 k-points, 864-point k-mesh for the density of states): 18 s on 4 vCPUs (AMD EPYC).", "Our DFT code, r²SCAN+SOC single point with density of states (10 atoms, 108 k-points, 864-point k-mesh for the density of states): 80 s on 16 vCPUs (AMD EPYC).", "Together these used 2.2 vCPU-hours."]}}